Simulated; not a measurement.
{"formula": "SbP3O9", "space_group": "Cc", "property": "large polarons", "method": {"name": "r²SCAN, by Fröhlich's model and Feynman's solution of it, from the band masses, the Born charges and the vibrations at Γ", "program": "dft", "known_error": "In our tests on six simple semiconductors and halides, the electrons' coupling lay within 20% of the value that follows from measurements in five (listed by Devreese, arXiv:cond-mat/0004497) and was half of it in CuCl (whose measured phonon we took from memory), and holes, edges of d or f bands and compounds of Pb, Bi or Po weren't tested."}, "notes": ["Spin–orbit coupling is left out. Where an edge is made of the levels of Sb, other than s levels, it can change that carrier's mass severalfold, and the other values change with the mass.", "Masses are in electron masses, at the polar phonons' energy from each band edge, and α is the Fröhlich coupling. The model leaves out short-range forces, which can trap a carrier whatever its α.", "Here k is in the reciprocal vectors of the cell that is given.", "The remaining notes are on the crystal's structure and ground state.", "The gap in r²SCAN is typically 20 to 30% too narrow, by our tests."], "caution": "The crystal's structure or ground state is in some doubt; see the notes after the results.", "structure": {"cell": {"a": 13.938, "b": 6.595, "c": 10.267, "beta": 124.76}, "sites": [["Sb", "4a", 0, 0.2667, 0], ["P", "4a", 0.17, 0.1424, 0.8796], ["P", "4a", 0.2449, 0.4263, 0.736], ["P", "4a", 0.3437, 0.0611, 0.6758], ["O", "4a", 0.0614, 0.2432, 0.8481], ["O", "4a", 0.1601, 0.0357, 0.2872], ["O", "4a", 0.1215, 0.5066, 0.1158], ["O", "4a", 0.2504, 0.3171, 0.8776], ["O", "4a", 0.2647, 0.2514, 0.6465], ["O", "4a", 0.248, 0.1035, 0.0682], ["O", "4a", 0.3408, 0.5755, 0.8029], ["O", "4a", 0.402, 0.0038, 0.3461], ["O", "4a", 0.42, 0.1045, 0.6219]], "relaxed_in": "r²SCAN", "starting_structure": "a calculated one from the Alexandria database"}, "values": {"electron_frohlich_coupling": 5.5, "electron_polaron_binding_meV": null, "electron_polaron_mass_m_e": null, "hole_frohlich_coupling": 13.0, "hole_polaron_binding_meV": null, "hole_polaron_mass_m_e": null, "mean_longitudinal_polar_phonon_meV": 55}, "ground_state": {"method": "r²SCAN", "program": "dft", "energy_above_hull_meV_per_atom": 0, "magnetic_order": "none"}, "notes_on_the_results": {"notes": ["ε∞ is 2.71 and ε₀ is 8.80, and 1/ε∞ − 1/ε₀, as a mean over directions, is 0.254. The longitudinal polar modes that screen most lie between 21 and 161 meV. One mean stands for them only roughly.", "Electrons, at the zone-boundary point k = (1, 0, 0): the conductivity mass is 1.4, and α uses ⟨√m⟩² = 1.6. Summed over the polar modes, α is 5.50, and with a mean phonon of 55 meV the length √(ħ/2mω) is 6.7 Å. The polaron is bound by 331 meV, and its mass is 9.3. With the band's anisotropy, the coupling adds to the polaron's mass, to first order, as α = 6.62 would in a round band. By direction and band, the masses run from about 0.71 to 4.3 or more, so one mass stands for them only roughly. The polaron's binding and mass count as no value, since so strongly coupled a carrier may well trap itself and hop, which a large polaron's model doesn't describe.", "Holes, at a point near k = (0, 0.4, 0): the conductivity mass is 9.8, and α uses ⟨√m⟩² = 8.6. Summed over the polar modes, α is 13.01, and with a mean phonon of 54 meV the length √(ħ/2mω) is 2.9 Å. The polaron is bound by 1130 meV, and its mass is 4600. With the band's anisotropy, the coupling adds to the polaron's mass, to first order, as α = 14.48 would in a round band. By direction and band, the masses run from about 3.8 to 16 or more, so one mass stands for them only roughly. The polaron's binding and mass count as no value, since so strongly coupled a carrier may well trap itself and hop, which a large polaron's model doesn't describe.", "Each band within 0.12 eV of an edge is calculated out to 0.4 Å⁻¹ from it, and interpolated smoothly between the calculated directions. The conductivity mass is from the carriers' mean squared speed in those bands, by Boltzmann's weights. Their kT is set to two fifths of the phonons' energy, so that a parabolic band's current would be carried at that energy.", "For the coupling and the range of masses, a band is taken as a parabola in each direction, which understates α and the polaron's mass where it flattens further out. Where it doesn't reach the phonons' energy, the parabola is fitted where it comes nearest to that, and is rough. In the coupling, a split-off band counts by its Boltzmann factor at 300 K, or is left out if it's over 0.04 eV away and flat in some direction. A polaron's mass is the conductivity mass times the factor that Feynman's whole solution gives for the ellipsoid that best fits its band.", "The remaining notes are on the crystal's structure and ground state.", "The crystal's relaxation moved far from the starting structure."]}, "run_times": {"this_property": ["r²SCAN DFPT Γ-point phonons, permittivity and Born charges with their ground state (26 atoms, 30 k-points, further k-points of its own for the field's response): 76 s on 16 vCPUs (AMD EPYC).", "r²SCAN single point with band energies, 2 runs (26 atoms, 30 k-points): 52 s (bands at 105 k-points) and 72 s (bands at 196 k-points) on 16 vCPUs (Intel Xeon).", "Together these used 53 vCPU-minutes."]}}